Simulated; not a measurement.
{"material": "amorphous Al₀.₉Sr₀.₁O₁.₄₅ on GaN", "family": "amorphous insulators on GaN and silicon carbide", "design": {"channel": "GaN", "host": "Al", "guest": "Sr", "share": 0.1, "nitrogen": 0}, "what": "one periodic stack of amorphous Al₀.₉Sr₀.₁O₁.₄₅ and GaN(0001), with two interfaces", "formula": "Al46Ga120Sr5H18N120O83", "method": "Quenched from the melt with the learned potential PET-MAD, and partly relaxed in r²SCAN with the channel's inner planes held. The barriers use this stack's line-up, HSE06 edges for the channel, and dielectric-dependent PBE0 edges for the vibrating glass. The channel is two mirrored halves, whose backs are capped with hydrogen and face each other across a gap.", "check_against_measurements": {"summary": "Barriers for holes were compared with 18 photoemission values from three groups, mostly of simple oxides on GaN. A change of insulator within one group's values was 0.63 eV off, against 1.03 eV for predicting no change, but among the metal oxides alone it was hardly better than predicting no change. Barriers for electrons failed the same check (1.6 eV off, no better than no change), and oxynitrides, the interface's own dipole and the other properties are unchecked.", "properties": {"barrier for holes": {"bar": "missed, with an error in a change of 0.63 eV, where 0.5 was allowed and predicting no change gives 1.03", "least_change_taken_as_resolved": "0.65 eV"}}, "failed": {"barrier for electrons": "an error in a change of 1.63 eV, against a bar of 0.50 and 1.60 for predicting no change"}}, "known_limit": "Against 12 measured cases on GaN and SiC, ten of this method's conduction edges were within about 0.8 eV, as often high as low. MgO's was about 3 eV too low, and that of an oxide of Al and Ti 1.5 eV too high. So a change in the barrier for electrons between insulators was no better than predicting none.", "caveats": ["By our own rule, a cell is partly crystallised if its cations' strongest Bragg peak is over half a perfect crystal's. Glassy ones have 0.15 to 0.4 of it, and some lie between.", "The hybrid's gaps of these glasses can miss those of real films by about 2 eV either way. Silica's is 9.9 eV against a measured 8.9 (Afanas'ev and Stesmans, 2000), and MgO's barriers on GaN are 2.3 eV for holes and 0.1 for electrons, against a measured 1.2 and 2.8 (Supardan and colleagues, 2019)."], "against_photoemission": "This very pair wasn't compared. In the check's Al₂O₃ on GaN, the insulator's conduction edge over the channel's valence edge is 0.13 eV above the median of 3 series of measurements (whose values span 0.8 eV), and the barrier for holes is within 0.1 eV of the median of 2 series of measurements (whose values span 0.8 eV). This design may miss by another amount.", "quench_ps": 13.8, "partly_crystallised": false, "strongest_bragg_peak_of_the_cations": 0.246, "barriers_ev": {"electrons": 2.833, "holes": 1.171}, "r2scan_gap_at_one_k_point_ev": 1.719, "largest_force_left_ev_angstrom": 0.063, "structure_from_learned_potential": {"lattice_angstrom": [[9.567, 5.524, 0.0], [-9.567, 5.524, 0.0], [0.0, 0.0, 46.338]], "sites_fractional": [["Ga", 0.9986, 0.4986, 0.6052], ["Ga", 0.1724, 0.8318, 0.6059], ["Ga", 0.0011, 0.0045, 0.6065], ["Ga", 0.1727, 0.3334, 0.6057], ["Ga", 0.3303, 0.6618, 0.6051], ["Ga", 0.3313, 0.1586, 0.6066], ["Ga", 0.5037, 0.5035, 0.6052], ["Ga", 0.6707, 0.8307, 0.6046], ["Ga", 0.4992, 0.999, 0.6018], ["Ga", 0.6729, 0.339, 0.6069], ["Ga", 0.8361, 0.6655, 0.6021], ["Ga", 0.8273, 0.166, 0.6058], ["N", 0.1659, 0.6641, 0.5909], ["N", 0.3313, 0.9978, 0.59], ["N", 0.1685, 0.1655, 0.5919], ["N", 0.3355, 0.4989, 0.5909], ["N", 0.5008, 0.8292, 0.5925], ["N", 0.4996, 0.3312, 0.5944], ["N", 0.6679, 0.6661, 0.5898], ["N", 0.8346, 0.0025, 0.5919], ["N", 0.6672, 0.1704, 0.5907], ["N", 0.8347, 0.4974, 0.5899], ["N", 0.0058, 0.8387, 0.5933], ["N", 0.0012, 0.3301, 0.5937], ["Ga", 0.1664, 0.6665, 0.5493], ["Ga", 0.3322, 0.9998, 0.5487], ["Ga", 0.167, 0.1665, 0.5497], ["Ga", 0.3337, 0.4998, 0.5492], ["Ga", 0.4999, 0.8319, 0.5495], ["Ga", 0.5001, 0.3327, 0.5505], ["Ga", 0.6663, 0.6665, 0.5486], ["Ga", 0.8339, 0.0007, 0.5496], ["Ga", 0.6676, 0.1683, 0.5491], ["Ga", 0.8332, 0.4988, 0.5487], ["Ga", 0.0018, 0.835, 0.55], ["Ga", 0.0004, 0.3329, 0.5502], ["N", 0.0, 0.5, 0.5356], ["N", 0.1667, 0.8333, 0.5356], ["N", 0.0, 0.0, 0.5356], ["N", 0.1667, 0.3333, 0.5356], ["N", 0.3333, 0.6667, 0.5356], ["N", 0.3333, 0.1667, 0.5356], ["N", 0.5, 0.5, 0.5356], ["N", 0.6667, 0.8333, 0.5356], ["N", 0.5, 0.0, 0.5356], ["N", 0.6667, 0.3333, 0.5356], ["N", 0.8333, 0.6667, 0.5356], ["N", 0.8333, 0.1667, 0.5356], ["Ga", 0.0, 0.5, 0.4934], ["Ga", 0.1667, 0.8333, 0.4934], ["Ga", 0.0, 0.0, 0.4934], ["Ga", 0.1667, 0.3333, 0.4934], ["Ga", 0.3333, 0.6667, 0.4934], ["Ga", 0.3333, 0.1667, 0.4934], ["Ga", 0.5, 0.5, 0.4934], ["Ga", 0.6667, 0.8333, 0.4934], ["Ga", 0.5, 0.0, 0.4934], ["Ga", 0.6667, 0.3333, 0.4934], ["Ga", 0.8333, 0.6667, 0.4934], ["Ga", 0.8333, 0.1667, 0.4934], ["N", 0.1667, 0.6667, 0.4796], ["N", 0.3333, 1.0, 0.4796], ["N", 0.1667, 0.1667, 0.4796], ["N", 0.3333, 0.5, 0.4796], ["N", 0.5, 0.8333, 0.4796], ["N", 0.5, 0.3333, 0.4796], ["N", 0.6667, 0.6667, 0.4796], ["N", 0.8333, 1.0, 0.4796], ["N", 0.6667, 0.1667, 0.4796], ["N", 0.8333, 0.5, 0.4796], ["N", 0.0, 0.8333, 0.4796], ["N", 1.0, 0.3333, 0.4796], ["Ga", 0.1667, 0.6667, 0.4374], ["Ga", 0.3333, 1.0, 0.4374], ["Ga", 0.1667, 0.1667, 0.4374], ["Ga", 0.3333, 0.5, 0.4374], ["Ga", 0.5, 0.8333, 0.4374], ["Ga", 0.5, 0.3333, 0.4374], ["Ga", 0.6667, 0.6667, 0.4374], ["Ga", 0.8333, 1.0, 0.4374], ["Ga", 0.6667, 0.1667, 0.4374], ["Ga", 0.8333, 0.5, 0.4374], ["Ga", 0.0, 0.8333, 0.4374], ["Ga", 1.0, 0.3333, 0.4374], ["N", 0.0, 0.5, 0.4235], ["N", 0.1667, 0.8333, 0.4235], ["N", 0.0, 0.0, 0.4235], ["N", 0.1667, 0.3333, 0.4235], ["N", 0.3333, 0.6667, 0.4235], ["N", 0.3333, 0.1667, 0.4235], ["N", 0.5, 0.5, 0.4235], ["N", 0.6667, 0.8333, 0.4235], ["N", 0.5, 0.0, 0.4235], ["N", 0.6667, 0.3333, 0.4235], ["N", 0.8333, 0.6667, 0.4235], ["N", 0.8333, 0.1667, 0.4235], ["Ga", 0.0, 0.5, 0.3813], ["Ga", 0.1667, 0.8333, 0.3813], ["Ga", 0.0, 0.0, 0.3813], ["Ga", 0.1667, 0.3333, 0.3813], ["Ga", 0.3333, 0.6667, 0.3813], ["Ga", 0.3333, 0.1667, 0.3813], ["Ga", 0.5, 0.5, 0.3813], ["Ga", 0.6667, 0.8333, 0.3813], ["Ga", 0.5, 0.0, 0.3813], ["Ga", 0.6667, 0.3333, 0.3813], ["Ga", 0.8333, 0.6667, 0.3813], ["Ga", 0.8333, 0.1667, 0.3813], ["N", 0.1667, 0.6667, 0.3675], ["N", 0.3333, 1.0, 0.3675], ["N", 0.1667, 0.1667, 0.3675], ["N", 0.3333, 0.5, 0.3675], ["N", 0.5, 0.8333, 0.3675], ["N", 0.5, 0.3333, 0.3675], ["N", 0.6667, 0.6667, 0.3675], ["N", 0.8333, 1.0, 0.3675], ["N", 0.6667, 0.1667, 0.3675], ["N", 0.8333, 0.5, 0.3675], ["N", 0.0, 0.8333, 0.3675], ["N", 1.0, 0.3333, 0.3675], ["H", 0.3333, 1.0, 0.3455], ["H", 0.1667, 0.1667, 0.3455], ["H", 0.3333, 0.5, 0.3455], ["H", 0.5, 0.8333, 0.3455], ["H", 0.6667, 0.6667, 0.3455], ["H", 0.6667, 0.1667, 0.3455], ["H", 0.8333, 0.5, 0.3455], ["H", 0.0, 0.8333, 0.3455], ["H", 1.0, 0.3333, 0.3455], ["Ga", 0.0109, 0.5028, 0.999], ["Ga", 0.165, 0.8249, 0.0006], ["Ga", 0.0025, 0.9973, 0.005], ["Ga", 0.1699, 0.3346, 0.0077], ["Ga", 0.338, 0.6702, 0.0006], ["Ga", 0.3336, 0.1691, 0.0022], ["Ga", 0.5042, 0.5011, 0.9992], ["Ga", 0.6738, 0.8362, 0.9981], ["Ga", 0.4918, 0.998, 0.9968], ["Ga", 0.6698, 0.3354, 0.0002], ["Ga", 0.8356, 0.6654, 0.9975], ["Ga", 0.8346, 0.1601, 0.0], ["N", 0.1702, 0.6629, 0.0156], ["N", 0.3302, 0.9985, 0.0139], ["N", 0.1694, 0.1684, 0.0163], ["N", 0.3378, 0.5011, 0.014], ["N", 0.5067, 0.8403, 0.0123], ["N", 0.5028, 0.3345, 0.0147], ["N", 0.67, 0.6689, 0.0133], ["N", 0.8346, 0.9987, 0.0154], ["N", 0.6657, 0.1631, 0.0111], ["N", 0.8405, 0.4984, 0.0126], ["N", 0.9999, 0.8272, 0.0143], ["N", 0.9991, 0.3301, 0.014], ["Ga", 0.1669, 0.6659, 0.0566], ["Ga", 0.3332, 0.9989, 0.0559], ["Ga", 0.1675, 0.1661, 0.0582], ["Ga", 0.3364, 0.5024, 0.0568], ["Ga", 0.5019, 0.8355, 0.0551], ["Ga", 0.5008, 0.3343, 0.0563], ["Ga", 0.6681, 0.668, 0.0552], ["Ga", 0.832, 0.9992, 0.0567], ["Ga", 0.6656, 0.1656, 0.055], ["Ga", 0.8347, 0.5004, 0.0552], ["Ga", 0.9993, 0.8304, 0.0562], ["Ga", 0.998, 0.3333, 0.0567], ["N", 0.0, 0.5, 0.0699], ["N", 0.1667, 0.8333, 0.0699], ["N", 0.0, 0.0, 0.0699], ["N", 0.1667, 0.3333, 0.0699], ["N", 0.3333, 0.6667, 0.0699], ["N", 0.3333, 0.1667, 0.0699], ["N", 0.5, 0.5, 0.0699], ["N", 0.6667, 0.8333, 0.0699], ["N", 0.5, 0.0, 0.0699], ["N", 0.6667, 0.3333, 0.0699], ["N", 0.8333, 0.6667, 0.0699], ["N", 0.8333, 0.1667, 0.0699], ["Ga", 0.0, 0.5, 0.1121], ["Ga", 0.1667, 0.8333, 0.1121], ["Ga", 0.0, 0.0, 0.1121], ["Ga", 0.1667, 0.3333, 0.1121], ["Ga", 0.3333, 0.6667, 0.1121], ["Ga", 0.3333, 0.1667, 0.1121], ["Ga", 0.5, 0.5, 0.1121], ["Ga", 0.6667, 0.8333, 0.1121], ["Ga", 0.5, 0.0, 0.1121], ["Ga", 0.6667, 0.3333, 0.1121], ["Ga", 0.8333, 0.6667, 0.1121], ["Ga", 0.8333, 0.1667, 0.1121], ["N", 0.1667, 0.6667, 0.1259], ["N", 0.3333, 1.0, 0.1259], ["N", 0.1667, 0.1667, 0.1259], ["N", 0.3333, 0.5, 0.1259], ["N", 0.5, 0.8333, 0.1259], ["N", 0.5, 0.3333, 0.1259], ["N", 0.6667, 0.6667, 0.1259], ["N", 0.8333, 1.0, 0.1259], ["N", 0.6667, 0.1667, 0.1259], ["N", 0.8333, 0.5, 0.1259], ["N", 0.0, 0.8333, 0.1259], ["N", 1.0, 0.3333, 0.1259], ["Ga", 0.1667, 0.6667, 0.1681], ["Ga", 0.3333, 1.0, 0.1681], ["Ga", 0.1667, 0.1667, 0.1681], ["Ga", 0.3333, 0.5, 0.1681], ["Ga", 0.5, 0.8333, 0.1681], ["Ga", 0.5, 0.3333, 0.1681], ["Ga", 0.6667, 0.6667, 0.1681], ["Ga", 0.8333, 1.0, 0.1681], ["Ga", 0.6667, 0.1667, 0.1681], ["Ga", 0.8333, 0.5, 0.1681], ["Ga", 0.0, 0.8333, 0.1681], ["Ga", 1.0, 0.3333, 0.1681], ["N", 0.0, 0.5, 0.182], ["N", 0.1667, 0.8333, 0.182], ["N", 0.0, 0.0, 0.182], ["N", 0.1667, 0.3333, 0.182], ["N", 0.3333, 0.6667, 0.182], ["N", 0.3333, 0.1667, 0.182], ["N", 0.5, 0.5, 0.182], ["N", 0.6667, 0.8333, 0.182], ["N", 0.5, 0.0, 0.182], ["N", 0.6667, 0.3333, 0.182], ["N", 0.8333, 0.6667, 0.182], ["N", 0.8333, 0.1667, 0.182], ["Ga", 0.0, 0.5, 0.2242], ["Ga", 0.1667, 0.8333, 0.2242], ["Ga", 0.0, 0.0, 0.2242], ["Ga", 0.1667, 0.3333, 0.2242], ["Ga", 0.3333, 0.6667, 0.2242], ["Ga", 0.3333, 0.1667, 0.2242], ["Ga", 0.5, 0.5, 0.2242], ["Ga", 0.6667, 0.8333, 0.2242], ["Ga", 0.5, 0.0, 0.2242], ["Ga", 0.6667, 0.3333, 0.2242], ["Ga", 0.8333, 0.6667, 0.2242], ["Ga", 0.8333, 0.1667, 0.2242], ["N", 0.1667, 0.6667, 0.238], ["N", 0.3333, 1.0, 0.238], ["N", 0.1667, 0.1667, 0.238], ["N", 0.3333, 0.5, 0.238], ["N", 0.5, 0.8333, 0.238], ["N", 0.5, 0.3333, 0.238], ["N", 0.6667, 0.6667, 0.238], ["N", 0.8333, 1.0, 0.238], ["N", 0.6667, 0.1667, 0.238], ["N", 0.8333, 0.5, 0.238], ["N", 0.0, 0.8333, 0.238], ["N", 1.0, 0.3333, 0.238], ["H", 0.3333, 1.0, 0.26], ["H", 0.1667, 0.1667, 0.26], ["H", 0.3333, 0.5, 0.26], ["H", 0.5, 0.8333, 0.26], ["H", 0.6667, 0.6667, 0.26], ["H", 0.6667, 0.1667, 0.26], ["H", 0.8333, 0.5, 0.26], ["H", 0.0, 0.8333, 0.26], ["H", 1.0, 0.3333, 0.26], ["O", 0.7481, 0.8701, 0.8317], ["Al", 0.664, 0.5011, 0.9458], ["Al", 0.6339, 0.1625, 0.6591], ["O", 0.7135, 0.8683, 0.9588], ["O", 0.685, 0.6289, 0.7479], ["O", 0.0181, 0.0169, 0.9664], ["O", 0.5331, 0.8643, 0.8508], ["O", 0.0867, 0.2904, 0.8708], ["O", 0.0159, 0.8546, 0.8276], ["O", 0.6125, 0.1455, 0.7348], ["O", 0.0667, 0.4848, 0.961], ["O", 0.2245, 0.333, 0.6447], ["Al", 0.1565, 0.6517, 0.6611], ["O", 0.8468, 0.4139, 0.7033], ["Al", 0.4281, 0.0396, 0.7216], ["O", 0.2572, 0.5449, 0.9111], ["O", 0.8924, 0.6555, 0.7831], ["Al", 0.4789, 0.8141, 0.7689], ["O", 0.445, 0.021, 0.9567], ["Al", 0.486, 0.4445, 0.8318], ["Al", 0.3645, 0.2878, 0.7198], ["O", 0.864, 0.1829, 0.76], ["O", 0.9703, 0.3416, 0.9106], ["Al", 0.5289, 0.554, 0.7694], ["O", 0.9661, 0.8358, 0.7285], ["Al", 0.0061, 0.3175, 0.9446], ["O", 0.3551, 0.6812, 0.9622], ["Al", 0.9143, 0.9375, 0.8151], ["Al", 0.3103, 0.7628, 0.72], ["Al", 0.7507, 0.67, 0.884], ["O", 0.376, 0.8968, 0.7489], ["Al", 0.0227, 0.3255, 0.7694], ["Al", 0.49, 0.353, 0.891], ["O", 0.1736, 0.0546, 0.866], ["O", 0.0446, 0.1131, 0.8255], ["Al", 0.6833, 0.328, 0.724], ["Sr", 0.9838, 0.0676, 0.7332], ["O", 0.9954, 0.5185, 0.6444], ["O", 0.3608, 0.6642, 0.7442], ["O", 0.763, 0.4005, 0.8153], ["O", 0.3642, 0.1459, 0.7374], ["Al", 0.0787, 0.7944, 0.7115], ["O", 0.5125, 0.5483, 0.6447], ["O", 0.202, 0.6032, 0.6954], ["O", 0.2562, 0.9115, 0.6995], ["O", 0.4825, 0.5921, 0.8426], ["O", 0.5478, 0.3548, 0.8554], ["O", 0.5545, 0.7051, 0.7856], ["Al", 0.1849, 0.1946, 0.7998], ["O", 0.0015, 0.0567, 0.6473], ["Sr", 0.4884, 0.1777, 0.7818], ["O", 0.3933, 0.7688, 0.8059], ["Al", 0.4742, 0.9478, 0.8242], ["O", 0.2489, 0.0779, 0.8008], ["O", 0.748, 0.5857, 0.6868], ["Al", 0.9425, 0.7008, 0.8483], ["Al", 0.0661, 0.9473, 0.8955], ["O", 0.3199, 0.3327, 0.8877], ["O", 0.2897, 0.6132, 0.644], ["Al", 0.8733, 0.0005, 0.9452], ["O", 0.7227, 0.8355, 0.6435], ["O", 0.6915, 0.7857, 0.8905], ["O", 0.2924, 0.8938, 0.8353], ["Al", 0.9314, 0.4371, 0.8268], ["O", 0.876, 0.1599, 0.9603], ["Al", 0.1821, 0.218, 0.8557], ["O", 0.7892, 0.07, 0.8823], ["Al", 0.7439, 0.4937, 0.7871], ["O", 0.7629, 0.6096, 0.8503], ["O", 0.8098, 0.6356, 0.64], ["O", 0.5206, 0.5093, 0.9601], ["O", 0.2012, 0.1848, 0.6992], ["O", 0.1678, 0.7812, 0.9629], ["O", 0.27, 0.7799, 0.9137], ["Al", 0.3452, 0.5017, 0.6609], ["O", 0.6336, 0.8995, 0.7439], ["O", 0.1117, 0.687, 0.7358], ["Sr", 0.5172, 0.6845, 0.9283], ["Al", 0.0315, 0.5253, 0.7148], ["Al", 0.6285, 0.5646, 0.7125], ["Al", 0.849, 0.5257, 0.6666], ["Al", 0.6887, 0.0698, 0.7577], ["O", 0.4917, 0.2239, 0.9104], ["O", 0.5007, 0.1225, 0.686], ["O", 0.1311, 0.2507, 0.771], ["O", 0.0168, 0.6629, 0.6845], ["O", 0.9495, 0.7724, 0.8852], ["O", 0.3245, 0.1841, 0.9622], ["Al", 0.2125, 0.6354, 0.9391], ["Al", 0.1778, 0.1695, 0.6622], ["O", 0.0944, 0.4253, 0.7364], ["O", 0.7743, 0.126, 0.6458], ["O", 0.8371, 0.3181, 0.8559], ["O", 0.6365, 0.5193, 0.9075], ["O", 0.6354, 0.3341, 0.9603], ["Al", 0.4785, 0.1914, 0.946], ["Al", 0.8253, 0.0055, 0.6593], ["O", 0.711, 0.3839, 0.759], ["O", 0.1501, 0.282, 0.9384], ["O", 0.4921, 0.0278, 0.6399], ["O", 0.3031, 0.3138, 0.827], ["Al", 0.277, 0.9037, 0.9375], ["Al", 0.2821, 0.497, 0.7285], ["Al", 0.3446, 0.9889, 0.6638], ["O", 0.9885, 0.0286, 0.9151], ["O", 0.5785, 0.9979, 0.7887], ["Al", 0.6161, 0.8575, 0.7067], ["O", 0.8192, 0.6331, 0.9591], ["O", 0.03, 0.4327, 0.7982], ["O", 0.546, 0.1261, 0.8329], ["Al", 0.7017, 0.9126, 0.8659], ["O", 0.1962, 0.9948, 0.9231], ["O", 0.6084, 0.6985, 0.6949], ["Al", 0.8626, 0.7625, 0.7596], ["Al", 0.6639, 0.2889, 0.8442], ["Al", 0.1579, 0.1185, 0.9421], ["O", 0.7045, 0.3394, 0.6471], ["Sr", 0.2741, 0.693, 0.8651], ["Al", 0.9075, 0.2423, 0.8796], ["O", 0.2206, 0.8237, 0.6445], ["O", 0.8969, 0.9139, 0.778], ["O", 0.5521, 0.3792, 0.7132], ["O", 0.3465, 0.4582, 0.6969], ["O", 0.0307, 0.608, 0.8412], ["Al", 0.1985, 0.9798, 0.8328], ["Al", 0.5464, 0.7454, 0.8224], ["Al", 0.6866, 0.6687, 0.6607], ["Sr", 0.1509, 0.713, 0.7885], ["O", 0.2831, 0.1042, 0.6462], ["Al", 0.1909, 0.3702, 0.903], ["O", 0.4624, 0.8579, 0.6974], ["O", 0.5669, 0.4626, 0.7969], ["O", 0.3865, 0.4312, 0.7479], ["O", 0.7873, 0.9885, 0.6953]]}, "structure_after_r2scan": {"lattice_angstrom": [[9.567, 5.524, 0.0], [-9.567, 5.524, 0.0], [0.0, 0.0, 46.338]], "sites_fractional": [["Ga", 0.9976, 0.4993, 0.6056], ["Ga", 0.1724, 0.8324, 0.606], ["Ga", 0.9999, 0.0045, 0.6066], ["Ga", 0.1719, 0.3333, 0.6055], ["Ga", 0.3288, 0.6615, 0.6055], ["Ga", 0.3301, 0.1584, 0.6067], ["Ga", 0.5024, 0.5034, 0.6055], ["Ga", 0.6698, 0.8307, 0.6046], ["Ga", 0.4988, 0.9997, 0.6021], ["Ga", 0.6721, 0.3389, 0.6072], ["Ga", 0.8343, 0.6649, 0.6026], ["Ga", 0.8265, 0.1662, 0.6059], ["N", 0.1653, 0.6644, 0.591], ["N", 0.3309, 0.9981, 0.59], ["N", 0.1675, 0.1652, 0.5918], ["N", 0.3347, 0.4991, 0.5909], ["N", 0.4999, 0.8295, 0.5927], ["N", 0.4988, 0.3313, 0.5944], ["N", 0.6666, 0.6661, 0.5899], ["N", 0.8338, 0.0026, 0.5918], ["N", 0.6669, 0.1707, 0.5907], ["N", 0.8339, 0.4975, 0.59], ["N", 0.0046, 0.8382, 0.5935], ["N", 0.0005, 0.3307, 0.5938], ["Ga", 0.1663, 0.6665, 0.5495], ["Ga", 0.3322, 0.9999, 0.5489], ["Ga", 0.167, 0.1664, 0.5498], ["Ga", 0.3337, 0.5, 0.5494], ["Ga", 0.4997, 0.832, 0.5498], ["Ga", 0.5, 0.3328, 0.5508], ["Ga", 0.6661, 0.6663, 0.5487], ["Ga", 0.8338, 0.0008, 0.5496], ["Ga", 0.6675, 0.1684, 0.5492], ["Ga", 0.8331, 0.4988, 0.5489], ["Ga", 0.0016, 0.8349, 0.5502], ["Ga", 0.0002, 0.3331, 0.5504], ["N", 0.0, 0.5, 0.5356], ["N", 0.1667, 0.8333, 0.5356], ["N", 0.0, 0.0, 0.5356], ["N", 0.1667, 0.3333, 0.5356], ["N", 0.3333, 0.6667, 0.5356], ["N", 0.3333, 0.1667, 0.5356], ["N", 0.5, 0.5, 0.5356], ["N", 0.6667, 0.8333, 0.5356], ["N", 0.5, 0.0, 0.5356], ["N", 0.6667, 0.3333, 0.5356], ["N", 0.8333, 0.6667, 0.5356], ["N", 0.8333, 0.1667, 0.5356], ["Ga", 0.0, 0.5, 0.4934], ["Ga", 0.1667, 0.8333, 0.4934], ["Ga", 0.0, 0.0, 0.4934], ["Ga", 0.1667, 0.3333, 0.4934], ["Ga", 0.3333, 0.6667, 0.4934], ["Ga", 0.3333, 0.1667, 0.4934], ["Ga", 0.5, 0.5, 0.4934], ["Ga", 0.6667, 0.8333, 0.4934], ["Ga", 0.5, 0.0, 0.4934], ["Ga", 0.6667, 0.3333, 0.4934], ["Ga", 0.8333, 0.6667, 0.4934], ["Ga", 0.8333, 0.1667, 0.4934], ["N", 0.1667, 0.6667, 0.4796], ["N", 0.3333, 1.0, 0.4796], ["N", 0.1667, 0.1667, 0.4796], ["N", 0.3333, 0.5, 0.4796], ["N", 0.5, 0.8333, 0.4796], ["N", 0.5, 0.3333, 0.4796], ["N", 0.6667, 0.6667, 0.4796], ["N", 0.8333, 1.0, 0.4796], ["N", 0.6667, 0.1667, 0.4796], ["N", 0.8333, 0.5, 0.4796], ["N", 0.0, 0.8333, 0.4796], ["N", 1.0, 0.3333, 0.4796], ["Ga", 0.1667, 0.6667, 0.4374], ["Ga", 0.3333, 1.0, 0.4374], ["Ga", 0.1667, 0.1667, 0.4374], ["Ga", 0.3333, 0.5, 0.4374], ["Ga", 0.5, 0.8333, 0.4374], ["Ga", 0.5, 0.3333, 0.4374], ["Ga", 0.6667, 0.6667, 0.4374], ["Ga", 0.8333, 1.0, 0.4374], ["Ga", 0.6667, 0.1667, 0.4374], ["Ga", 0.8333, 0.5, 0.4374], ["Ga", 0.0, 0.8333, 0.4374], ["Ga", 1.0, 0.3333, 0.4374], ["N", 0.0, 0.5, 0.4235], ["N", 0.1667, 0.8333, 0.4235], ["N", 0.0, 0.0, 0.4235], ["N", 0.1667, 0.3333, 0.4235], ["N", 0.3333, 0.6667, 0.4235], ["N", 0.3333, 0.1667, 0.4235], ["N", 0.5, 0.5, 0.4235], ["N", 0.6667, 0.8333, 0.4235], ["N", 0.5, 0.0, 0.4235], ["N", 0.6667, 0.3333, 0.4235], ["N", 0.8333, 0.6667, 0.4235], ["N", 0.8333, 0.1667, 0.4235], ["Ga", 0.0, 0.5, 0.3813], ["Ga", 0.1667, 0.8333, 0.3813], ["Ga", 0.0, 0.0, 0.3813], ["Ga", 0.1667, 0.3333, 0.3813], ["Ga", 0.3333, 0.6667, 0.3813], ["Ga", 0.3333, 0.1667, 0.3813], ["Ga", 0.5, 0.5, 0.3813], ["Ga", 0.6667, 0.8333, 0.3813], ["Ga", 0.5, 0.0, 0.3813], ["Ga", 0.6667, 0.3333, 0.3813], ["Ga", 0.8333, 0.6667, 0.3813], ["Ga", 0.8333, 0.1667, 0.3813], ["N", 0.1667, 0.6667, 0.3675], ["N", 0.3333, 1.0, 0.3675], ["N", 0.1667, 0.1667, 0.3675], ["N", 0.3333, 0.5, 0.3675], ["N", 0.5, 0.8333, 0.3675], ["N", 0.5, 0.3333, 0.3675], ["N", 0.6667, 0.6667, 0.3675], ["N", 0.8333, 1.0, 0.3675], ["N", 0.6667, 0.1667, 0.3675], ["N", 0.8333, 0.5, 0.3675], ["N", 0.0, 0.8333, 0.3675], ["N", 1.0, 0.3333, 0.3675], ["H", 0.3333, 1.0, 0.3455], ["H", 0.1667, 0.1667, 0.3455], ["H", 0.3333, 0.5, 0.3455], ["H", 0.5, 0.8333, 0.3455], ["H", 0.6667, 0.6667, 0.3455], ["H", 0.6667, 0.1667, 0.3455], ["H", 0.8333, 0.5, 0.3455], ["H", 0.0, 0.8333, 0.3455], ["H", 1.0, 0.3333, 0.3455], ["Ga", 0.0086, 0.5044, 0.9991], ["Ga", 0.1631, 0.8262, 0.0002], ["Ga", 0.0004, 0.999, 0.0045], ["Ga", 0.1681, 0.336, 0.0065], ["Ga", 0.3361, 0.6716, 0.0002], ["Ga", 0.3311, 0.1708, 0.0016], ["Ga", 0.5026, 0.5028, 0.9988], ["Ga", 0.6717, 0.8377, 0.9977], ["Ga", 0.4893, 0.0002, 0.9964], ["Ga", 0.6676, 0.3371, 0.9998], ["Ga", 0.8334, 0.6667, 0.9975], ["Ga", 0.8327, 0.1618, 0.0], ["N", 0.1688, 0.665, 0.0155], ["N", 0.3282, 0.0003, 0.0136], ["N", 0.1676, 0.1701, 0.016], ["N", 0.3362, 0.5025, 0.0137], ["N", 0.5049, 0.8422, 0.0122], ["N", 0.5007, 0.3355, 0.0144], ["N", 0.6682, 0.6705, 0.0133], ["N", 0.8329, 0.0002, 0.0153], ["N", 0.6636, 0.1648, 0.011], ["N", 0.8382, 0.4995, 0.0127], ["N", 0.9985, 0.8293, 0.0141], ["N", 0.9979, 0.3318, 0.014], ["Ga", 0.1669, 0.6663, 0.0565], ["Ga", 0.3329, 0.9994, 0.0556], ["Ga", 0.1674, 0.1665, 0.0578], ["Ga", 0.3359, 0.5022, 0.0564], ["Ga", 0.5019, 0.8359, 0.0548], ["Ga", 0.5004, 0.3344, 0.056], ["Ga", 0.6676, 0.6681, 0.0551], ["Ga", 0.8317, 0.9992, 0.0566], ["Ga", 0.665, 0.1657, 0.0548], ["Ga", 0.8342, 0.5005, 0.0551], ["Ga", 0.9993, 0.8308, 0.056], ["Ga", 0.9982, 0.3334, 0.0566], ["N", 0.0, 0.5, 0.0699], ["N", 0.1667, 0.8333, 0.0699], ["N", 0.0, 0.0, 0.0699], ["N", 0.1667, 0.3333, 0.0699], ["N", 0.3333, 0.6667, 0.0699], ["N", 0.3333, 0.1667, 0.0699], ["N", 0.5, 0.5, 0.0699], ["N", 0.6667, 0.8333, 0.0699], ["N", 0.5, 0.0, 0.0699], ["N", 0.6667, 0.3333, 0.0699], ["N", 0.8333, 0.6667, 0.0699], ["N", 0.8333, 0.1667, 0.0699], ["Ga", 0.0, 0.5, 0.1121], ["Ga", 0.1667, 0.8333, 0.1121], ["Ga", 0.0, 0.0, 0.1121], ["Ga", 0.1667, 0.3333, 0.1121], ["Ga", 0.3333, 0.6667, 0.1121], ["Ga", 0.3333, 0.1667, 0.1121], ["Ga", 0.5, 0.5, 0.1121], ["Ga", 0.6667, 0.8333, 0.1121], ["Ga", 0.5, 0.0, 0.1121], ["Ga", 0.6667, 0.3333, 0.1121], ["Ga", 0.8333, 0.6667, 0.1121], ["Ga", 0.8333, 0.1667, 0.1121], ["N", 0.1667, 0.6667, 0.1259], ["N", 0.3333, 1.0, 0.1259], ["N", 0.1667, 0.1667, 0.1259], ["N", 0.3333, 0.5, 0.1259], ["N", 0.5, 0.8333, 0.1259], ["N", 0.5, 0.3333, 0.1259], ["N", 0.6667, 0.6667, 0.1259], ["N", 0.8333, 1.0, 0.1259], ["N", 0.6667, 0.1667, 0.1259], ["N", 0.8333, 0.5, 0.1259], ["N", 0.0, 0.8333, 0.1259], ["N", 1.0, 0.3333, 0.1259], ["Ga", 0.1667, 0.6667, 0.1681], ["Ga", 0.3333, 1.0, 0.1681], ["Ga", 0.1667, 0.1667, 0.1681], ["Ga", 0.3333, 0.5, 0.1681], ["Ga", 0.5, 0.8333, 0.1681], ["Ga", 0.5, 0.3333, 0.1681], ["Ga", 0.6667, 0.6667, 0.1681], ["Ga", 0.8333, 1.0, 0.1681], ["Ga", 0.6667, 0.1667, 0.1681], ["Ga", 0.8333, 0.5, 0.1681], ["Ga", 0.0, 0.8333, 0.1681], ["Ga", 1.0, 0.3333, 0.1681], ["N", 0.0, 0.5, 0.182], ["N", 0.1667, 0.8333, 0.182], ["N", 0.0, 0.0, 0.182], ["N", 0.1667, 0.3333, 0.182], ["N", 0.3333, 0.6667, 0.182], ["N", 0.3333, 0.1667, 0.182], ["N", 0.5, 0.5, 0.182], ["N", 0.6667, 0.8333, 0.182], ["N", 0.5, 0.0, 0.182], ["N", 0.6667, 0.3333, 0.182], ["N", 0.8333, 0.6667, 0.182], ["N", 0.8333, 0.1667, 0.182], ["Ga", 0.0, 0.5, 0.2242], ["Ga", 0.1667, 0.8333, 0.2242], ["Ga", 0.0, 0.0, 0.2242], ["Ga", 0.1667, 0.3333, 0.2242], ["Ga", 0.3333, 0.6667, 0.2242], ["Ga", 0.3333, 0.1667, 0.2242], ["Ga", 0.5, 0.5, 0.2242], ["Ga", 0.6667, 0.8333, 0.2242], ["Ga", 0.5, 0.0, 0.2242], ["Ga", 0.6667, 0.3333, 0.2242], ["Ga", 0.8333, 0.6667, 0.2242], ["Ga", 0.8333, 0.1667, 0.2242], ["N", 0.1667, 0.6667, 0.238], ["N", 0.3333, 1.0, 0.238], ["N", 0.1667, 0.1667, 0.238], ["N", 0.3333, 0.5, 0.238], ["N", 0.5, 0.8333, 0.238], ["N", 0.5, 0.3333, 0.238], ["N", 0.6667, 0.6667, 0.238], ["N", 0.8333, 1.0, 0.238], ["N", 0.6667, 0.1667, 0.238], ["N", 0.8333, 0.5, 0.238], ["N", 0.0, 0.8333, 0.238], ["N", 1.0, 0.3333, 0.238], ["H", 0.3333, 1.0, 0.26], ["H", 0.1667, 0.1667, 0.26], ["H", 0.3333, 0.5, 0.26], ["H", 0.5, 0.8333, 0.26], ["H", 0.6667, 0.6667, 0.26], ["H", 0.6667, 0.1667, 0.26], ["H", 0.8333, 0.5, 0.26], ["H", 0.0, 0.8333, 0.26], ["H", 1.0, 0.3333, 0.26], ["O", 0.7393, 0.8779, 0.8316], ["Al", 0.6626, 0.5065, 0.9453], ["Al", 0.6313, 0.1648, 0.6597], ["O", 0.709, 0.871, 0.9586], ["O", 0.6783, 0.641, 0.7483], ["O", 0.0137, 0.0213, 0.9661], ["O", 0.5247, 0.8732, 0.8509], ["O", 0.0771, 0.2974, 0.8738], ["O", 0.0085, 0.8663, 0.8276], ["O", 0.605, 0.1568, 0.7352], ["O", 0.0613, 0.4898, 0.9612], ["O", 0.2223, 0.3323, 0.6444], ["Al", 0.1532, 0.6542, 0.6614], ["O", 0.8413, 0.4214, 0.7033], ["Al", 0.4192, 0.0525, 0.7223], ["O", 0.2451, 0.5489, 0.9115], ["O", 0.8843, 0.6651, 0.7837], ["Al", 0.4713, 0.8236, 0.7689], ["O", 0.4394, 0.0272, 0.9566], ["Al", 0.4725, 0.453, 0.832], ["Al", 0.3574, 0.3003, 0.7192], ["O", 0.8553, 0.1895, 0.7593], ["O", 0.935, 0.3441, 0.9122], ["Al", 0.521, 0.5656, 0.7696], ["O", 0.9594, 0.8423, 0.7284], ["Al", 0.9943, 0.3233, 0.9439], ["O", 0.3505, 0.6852, 0.9619], ["Al", 0.9051, 0.9463, 0.815], ["Al", 0.3055, 0.772, 0.7195], ["Al", 0.7474, 0.6793, 0.8838], ["O", 0.3703, 0.9068, 0.748], ["Al", 0.0131, 0.3313, 0.7694], ["Al", 0.4878, 0.3618, 0.8907], ["O", 0.1654, 0.0659, 0.8658], ["O", 0.033, 0.124, 0.8255], ["Al", 0.6765, 0.3379, 0.724], ["Sr", 0.9777, 0.0756, 0.7331], ["O", 0.9924, 0.5226, 0.6446], ["O", 0.3532, 0.6729, 0.7442], ["O", 0.7517, 0.4065, 0.8148], ["O", 0.3587, 0.1601, 0.7375], ["Al", 0.0718, 0.8009, 0.7114], ["O", 0.5076, 0.5487, 0.6448], ["O", 0.1963, 0.6075, 0.6959], ["O", 0.2503, 0.9178, 0.6995], ["O", 0.4707, 0.6014, 0.8428], ["O", 0.5392, 0.3647, 0.8547], ["O", 0.5471, 0.7167, 0.7856], ["Al", 0.1754, 0.2047, 0.8], ["O", 0.998, 0.0561, 0.6472], ["Sr", 0.4822, 0.1915, 0.7823], ["O", 0.3842, 0.7783, 0.8058], ["Al", 0.4647, 0.9568, 0.8242], ["O", 0.242, 0.0907, 0.8013], ["O", 0.7492, 0.5979, 0.6878], ["Al", 0.9362, 0.7104, 0.8476], ["Al", 0.0605, 0.956, 0.895], ["O", 0.3207, 0.3449, 0.8885], ["O", 0.2838, 0.6112, 0.6441], ["Al", 0.8682, 0.0055, 0.9449], ["O", 0.7205, 0.8364, 0.6435], ["O", 0.686, 0.7933, 0.8904], ["O", 0.2825, 0.9012, 0.8355], ["Al", 0.9205, 0.4439, 0.8264], ["O", 0.8709, 0.1631, 0.9604], ["Al", 0.1641, 0.2234, 0.8552], ["O", 0.7812, 0.0771, 0.8821], ["Al", 0.7341, 0.5044, 0.7874], ["O", 0.7574, 0.6191, 0.8501], ["O", 0.8003, 0.6314, 0.6401], ["O", 0.5191, 0.5147, 0.9598], ["O", 0.1939, 0.1863, 0.699], ["O", 0.1648, 0.7851, 0.9623], ["O", 0.2667, 0.7867, 0.9134], ["Al", 0.34, 0.501, 0.6612], ["O", 0.6236, 0.9079, 0.7433], ["O", 0.1051, 0.6946, 0.7356], ["Sr", 0.5102, 0.6872, 0.9274], ["Al", 0.0259, 0.5323, 0.7152], ["Al", 0.6266, 0.5736, 0.7132], ["Al", 0.8458, 0.5313, 0.6675], ["Al", 0.6797, 0.0776, 0.7575], ["O", 0.4897, 0.2324, 0.9099], ["O", 0.4958, 0.1246, 0.6862], ["O", 0.123, 0.2584, 0.7707], ["O", 0.014, 0.6701, 0.6842], ["O", 0.9453, 0.7814, 0.8849], ["O", 0.3196, 0.1902, 0.9617], ["Al", 0.2059, 0.6432, 0.9394], ["Al", 0.1742, 0.1689, 0.6622], ["O", 0.0867, 0.4322, 0.7365], ["O", 0.7727, 0.1275, 0.6458], ["O", 0.8278, 0.3257, 0.8557], ["O", 0.6345, 0.5273, 0.9073], ["O", 0.6314, 0.3386, 0.9602], ["Al", 0.4747, 0.1977, 0.9454], ["Al", 0.822, 0.0061, 0.6595], ["O", 0.7016, 0.3995, 0.7585], ["O", 0.1406, 0.2879, 0.9384], ["O", 0.4912, 0.0318, 0.6399], ["O", 0.2888, 0.3251, 0.8275], ["Al", 0.272, 0.9102, 0.9368], ["Al", 0.2742, 0.5054, 0.7285], ["Al", 0.3432, 0.9897, 0.6642], ["O", 0.9837, 0.0364, 0.9151], ["O", 0.5697, 0.0069, 0.7886], ["Al", 0.607, 0.8601, 0.7063], ["O", 0.817, 0.6367, 0.9592], ["O", 0.0188, 0.4379, 0.798], ["O", 0.5357, 0.1345, 0.8329], ["Al", 0.6934, 0.9198, 0.8659], ["O", 0.1911, 0.0013, 0.9226], ["O", 0.5984, 0.6999, 0.6947], ["Al", 0.8566, 0.7724, 0.7598], ["Al", 0.6544, 0.2969, 0.8441], ["Al", 0.1515, 0.1243, 0.9415], ["O", 0.7022, 0.3404, 0.6473], ["Sr", 0.2662, 0.6979, 0.8644], ["Al", 0.8943, 0.251, 0.8807], ["O", 0.2208, 0.8253, 0.6445], ["O", 0.8907, 0.9239, 0.7779], ["O", 0.5459, 0.3882, 0.7119], ["O", 0.3332, 0.4563, 0.6972], ["O", 0.022, 0.6157, 0.8404], ["Al", 0.1916, 0.9899, 0.8328], ["Al", 0.5366, 0.7548, 0.8224], ["Al", 0.6808, 0.6703, 0.6612], ["Sr", 0.1426, 0.7197, 0.7884], ["O", 0.2796, 0.104, 0.646], ["Al", 0.1951, 0.3784, 0.9037], ["O", 0.4532, 0.8559, 0.6956], ["O", 0.5562, 0.4725, 0.7972], ["O", 0.3812, 0.4425, 0.7479], ["O", 0.7794, 0.9895, 0.6951]]}, "definitions": "The barrier for holes is the channel's valence edge less the insulator's, and that for electrons is the insulator's conduction edge less the channel's. By our own rule, the glass's valence edge passes over one filled level for every 20 anions, which in oxides usually puts it 0.2 to 0.7 eV under the highest, and with nitrogen can put it further. Its conduction edge passes over up to as many empty levels that are spread over fewer than ten atoms.", "run_times": ["r²SCAN and HSE06 on the channel's crystal (4 atoms): 11 s on 16 vCPUs (Intel Xeon).", "melt, quench and vibrations of the glass with PET-MAD, 6 runs (120 atoms): 1,367 to 4,129 s each on 4 vCPUs (AMD EPYC, Intel Xeon).", "r²SCAN relaxation of the glass in the DFT code, 6 runs (120 atoms): 89 to 369 s each on 16 vCPUs (AMD EPYC, Intel Xeon).", "levels of the glass in the DFT code, once with HSE06 and twice with dielectric-dependent PBE0, 6 runs (120 atoms): 145 to 418 s each on 16 vCPUs (AMD EPYC, Intel Xeon).", "melt and quench of the insulator on the channel with PET-MAD, 10 runs (302 atoms): 867 to 3,947 s each on 16 vCPUs (AMD EPYC, Intel Xeon).", "r²SCAN relaxation of the stack in the DFT code, 10 runs (392 atoms): 369 to 1,184 s each on 16 vCPUs (Intel Xeon)."]}